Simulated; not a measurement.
{"formula": "NiFeCrO4", "space_group": "P4_122", "property": "Bader charges", "method": {"name": "r²SCAN+U (U = 2.4 eV on Ni, 2.5 eV on Fe and 1 eV on Cr), with Bader's analysis of the density", "program": "our DFT code", "known_error": "In our tests on over 100 crystals, our DFT code's and VASP's mean charges of an element differed by 0.01 e in the median, and by about 0.3 e at most, in perchlorates, where our DFT code's match a calculation with all the electrons."}, "notes": ["A Bader charge is not an oxidation state: in a salt it's usually smaller, and in an alloy it also counts how the atoms share the space.", "Our own script averages the atoms' charges, and gives any maximum of the density on a bond between two like atoms of a non-metal or metalloid to those atoms.", "The remaining notes are on the crystal's structure and ground state.", "In our tests on oxides, the gap in r²SCAN with a U missed measured ones by 0.5 eV on average, and was about as often too wide as too narrow.", "r²SCAN+U can choose the wrong magnetic order, or give one to a crystal that really has none."], "values": {"mean_charges_e": {"Ni": 1.33, "Fe": 1.81, "Cr": 1.88, "O": -1.26}, "mean_basin_volumes_Å3": {"Ni": 8.4, "Fe": 9.6, "Cr": 7.4, "O": 11.6}}, "structure": {"cell": {"a": 5.879, "c": 8.306}, "sites": [["Ni", "4a", 0, 0.2473, 0], ["Fe", "4c", 0.2515, 0.2515, 0.375], ["Cr", "4b", 0.5, 0.2465, 0], ["O", "8d", 0.0146, 0.2582, 0.7522], ["O", "8d", 0.2585, 0.4859, 0.9886]], "relaxed_in": "r²SCAN+U (U = 2.4 eV on Ni, 2.5 eV on Fe and 1 eV on Cr)", "starting_structure": "a calculated one from the Open Quantum Materials Database"}, "ground_state": {"method": "r²SCAN+U", "program": "our DFT code", "energy_above_hull_meV_per_atom": 0, "magnetic_order": "ferrimagnetic"}, "run_times": {"this_property": ["Our DFT code, r²SCAN+U single point with Bader charges (28 atoms, 150 k-points, spin-polarised): 85 s on 16 vCPUs (AMD EPYC)."]}}